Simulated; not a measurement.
{"material": "Mo₃P on AlN(10-10)", "family": "contacts to nitride semiconductors", "design": {"semiconductor": "AlN", "face": "(10-10)", "contact": "Mo3P"}, "name": "Mo₃P on AlN(10-10)", "semiconductor": "AlN", "semiconductor_face": "(10-10)", "contact": "Mo3P", "contact_structure": "relaxed from COD 4333614", "contact_space_group": "I-42m", "spin": "none, so any magnetic order is left out", "terminating_element": null, "segregated_element": null, "method": "Periodic cells of alternating semiconductor and contact, each with two interfaces and its own orientation of the contact, which takes the strain. The learned potential PET-MAD chose each cell's endings and arrangement. Our DFT code then relaxed all but the semiconductor's middle in r²SCAN (PAW, 480 eV). A barrier joins r²SCAN's Fermi level to the bulk's HSE06 band edges through the electrostatic potential in that middle, with spin–orbit coupling in the valence edge. It and the interface energy are means of the cell's two interfaces. The interface energy is against the bulk semiconductor and the strained contact, whose strain energy is the learned potential's, at the chemical potentials given, and against the pure element for any added atoms. A relaxation has settled once its forces are under 0.12 eV/Å and the next step promises under 0.03 eV, or once they are under 0.35 eV/Å and two steps have gained under 0.03 eV.", "check_against_measurements": {"summary": "This method failed its comparison with measurements on such contacts. Against published electron barriers of 13 contacts on GaN and AlN, it was 1.16 eV off (root mean square), though studies of n-type and p-type layers differ by more than that among themselves. Within one study, the difference between two contacts was 1.00 eV off, which is worse than the 0.42 eV of predicting none. AlGaN₂, BN, most compounds and interface energies are unchecked. That comparison came before the search was made to favour stoichiometric faces, and a rerun of most of its cases was still worse than predicting none. The calculated gaps of GaN and AlN are 3.15 and 5.61 eV, against a measured 3.43 (Liu et al., MRS Proceedings) and 6.02 (Physical Review B 82, 075208, 2010). So these values are this method's, and aren't known to be a real contact's.", "properties": {}}, "notes": ["with one cell, the barrier is that of the arrangement found, and another search could give a different one", "every interface is clean and at 0 K; the search lets the outer 3 to 4 Å of each crystal mix, which for a reactive metal can take up most or all of the contact, as that may be only 11 Å thick", "the search is short and can miss the lowest arrangement, and the barriers have no image lowering or band bending", "the k-mesh is shifted to leave out the zone's centre, so states at a band's very edge aren't sampled; a negative barrier means that the Fermi level lies in the band, and its size is rough", "VASP supplied the band edges' small steps from the k-mesh to the true extrema, and the spin–orbit shift"], "electron_barrier_eV": 2.5, "hole_barrier_eV": 3.11, "hse06_band_gap_eV": 5.61, "interface_energy_J_per_m2": 2.09, "values_are": "means over the cells", "cells_without_a_result": 0, "barrier_standard_error_eV": 0.27, "barrier_standard_error_is": "from the 0.27 eV by which such a contact's cells usually scatter", "chemical_potentials_against_the_elements_eV": {"Al": -1.63, "N": -1.63, "Mo": -0.24, "P": -0.72}, "cells": [{"contact_face": "(100)", "contact_strains_percent": [3.2, -4.9], "area_angstrom2": 46.3, "formula": "Al54Mo38N54P16", "electron_barrier_eV": 2.5, "hole_barrier_eV": 3.11, "interface_energy_J_per_m2": 2.09, "rough_electron_barriers_at_the_semiconductors_upper_and_lower_faces_from_the_field_in_its_middle_eV": [2.57, 2.42], "k_mesh": [6, 4, 1], "largest_force_eV_per_angstrom": 0.108, "relaxation_settled": true, "thickest_mixed_layer_angstrom": 0.0, "contact_atoms": 54, "contact_atoms_over_3.6_angstrom_from_the_semiconductors": 42, "structure_from_the_learned_potential": {"lattice_angstrom": [[0.0, 4.974, 0.0], [-9.318, 0.0, 0.0], [3.089, 0.043, 41.709]], "species": ["Mo", "Mo", "P", "P", "Mo", "Mo", "Mo", "Mo", "Mo", "P", "P", "Mo", "Mo", "P", "Al", "N", "N", "Al", "Al", "N", "N", "N", "Al", "Al", "N", "Al", "N", "N", "Al", "Al", "Al", "N", "N", "N", "N", "Al", "Al", "Al", "Al", "N", "Al", "N", "Al", "N", "Al", "N", "Al", "N", "Al", "N", "Al", "N", "Al", "N", "Al", "N", "Al", "N", "Al", "N", "Al", "N", "Al", "N", "Al", "N", "Al", "N", "Al", "N", "Al", "N", "Al", "N", "Al", "N", "Al", "N", "Al", "N", "Al", "N", "Al", "N", "Al", "N", "Al", "N", "Al", "N", "Al", "N", "Al", "N", "Al", "N", "Al", "N", "Al", "Al", "Al", "N", "N", "N", "N", "Al", "Al", "N", "Al", "N", "Al", "N", "Al", "Al", "N", "N", "N", "Al", "Al", "N", "N", "Al", "P", "Mo", "Mo", "P", "P", "Mo", "Mo", "Mo", "Mo", "Mo", "P", "P", "Mo", "Mo", "Mo", "Mo", "Mo", "P", "P", "Mo", "Mo", "Mo", "Mo", "Mo", "Mo", "Mo", "P", "P", "Mo", "Mo", "Mo", "Mo", "Mo", "P", "P", "Mo", "Mo", "Mo", "Mo", "Mo"], "cartesian_positions_angstrom": [[-6.116, 4.149, -16.467], [-0.543, 1.829, -16.425], [-3.411, 0.38, -16.343], [-7.985, 2.998, -15.379], [-5.262, 1.669, -15.398], [-1.374, 4.289, -15.402], [-7.96, 0.505, -14.859], [-2.521, 1.694, -14.507], [-4.201, 4.078, -14.353], [-0.587, 0.547, -13.447], [-5.998, 0.569, -13.417], [-6.447, 3.069, -13.434], [-0.221, 2.988, -13.388], [-2.664, 3.208, -12.775], [-3.116, 0.064, -11.217], [-6.226, 3.113, -11.238], [-9.319, 3.096, -11.171], [-0.033, 4.945, -11.151], [-6.218, 4.971, -11.14], [-3.067, 3.104, -11.09], [-7.784, 0.602, -10.347], [-4.653, 0.617, -10.335], [-7.766, 2.496, -10.354], [-4.702, 2.504, -10.339], [-1.578, 0.604, -10.306], [-1.492, 2.483, -10.245], [-4.661, 3.085, -8.552], [-7.763, 3.079, -8.549], [-7.771, 4.975, -8.51], [-4.654, 4.98, -8.501], [-1.563, 4.971, -8.482], [-1.547, 3.081, -8.49], [-6.214, 0.599, -7.643], [-9.319, 0.597, -7.631], [-3.113, 0.6, -7.622], [-6.214, 2.5, -7.628], [-3.114, 2.497, -7.613], [-9.304, 2.496, -7.607], [-6.212, 0.014, -5.824], [-6.212, 3.087, -5.845], [-3.107, 0.012, -5.813], [-3.109, 3.088, -5.836], [0.001, 0.012, -5.817], [0.004, 3.088, -5.833], [-7.765, 2.501, -4.931], [-7.765, 0.602, -4.931], [-4.659, 2.501, -4.931], [-4.659, 0.602, -4.931], [-1.553, 2.501, -4.931], [-1.553, 0.602, -4.931], [-4.659, 0.014, -3.138], [-4.659, 3.089, -3.138], [-1.553, 0.014, -3.138], [-1.553, 3.089, -3.138], [-7.765, 0.014, -3.138], [-7.765, 3.089, -3.138], [-6.212, 2.501, -2.242], [-6.212, 0.602, -2.242], [-3.106, 2.501, -2.242], [-3.106, 0.602, -2.242], [0.0, 2.501, -2.242], [0.0, 0.602, -2.242], [-3.106, 0.014, -0.448], [-3.106, 3.089, -0.448], [0.0, 0.014, -0.448], [0.0, 3.089, -0.448], [-6.212, 0.014, -0.448], [-6.212, 3.089, -0.448], [-4.659, 2.501, 0.448], [-4.659, 0.602, 0.448], [-1.553, 2.501, 0.448], [-1.553, 0.602, 0.448], [-7.765, 2.501, 0.448], [-7.765, 0.602, 0.448], [-1.553, 0.014, 2.242], [-1.553, 3.089, 2.242], [-7.765, 0.014, 2.242], [-7.765, 3.089, 2.242], [-4.659, 0.014, 2.242], [-4.659, 3.089, 2.242], [-3.106, 2.501, 3.138], [-3.106, 0.602, 3.138], [0.0, 2.501, 3.138], [0.0, 0.602, 3.138], [-6.212, 2.501, 3.138], [-6.212, 0.602, 3.138], [0.0, 0.014, 4.931], [0.0, 3.089, 4.931], [-6.212, 0.014, 4.931], [-6.212, 3.089, 4.931], [-3.106, 0.014, 4.931], [-3.106, 3.089, 4.931], [-1.553, 2.5, 5.817], [-1.55, 0.603, 5.832], [-7.763, 2.5, 5.825], [-7.765, 0.6, 5.844], [-4.661, 2.5, 5.815], [-4.662, 0.603, 5.835], [-1.542, 4.985, 7.606], [-4.666, 4.987, 7.612], [-7.764, 4.985, 7.626], [-4.664, 3.091, 7.622], [-1.554, 3.085, 7.632], [-7.759, 3.083, 7.645], [-3.101, 0.605, 8.489], [-3.12, 2.495, 8.49], [-0.002, 2.487, 8.502], [-9.316, 0.591, 8.54], [-6.196, 2.494, 8.515], [-6.213, 0.597, 8.547], [-3.057, 4.994, 10.249], [-3.135, 3.109, 10.311], [-6.242, 4.981, 10.33], [-0.004, 4.973, 10.336], [-0.007, 3.08, 10.337], [-6.189, 3.091, 10.354], [-4.635, 0.672, 11.105], [-1.578, 2.482, 11.132], [-7.764, 2.445, 11.132], [-1.551, 0.622, 11.164], [-7.781, 0.585, 11.22], [-4.646, 2.569, 11.307], [-4.228, 0.165, 12.721], [-1.781, 0.467, 13.369], [-8.025, 0.437, 13.393], [-7.57, 2.988, 13.414], [-2.181, 2.949, 13.44], [-5.746, 4.345, 14.337], [-4.093, 1.747, 14.462], [-0.216, 3.026, 14.836], [-6.85, 1.798, 15.355], [-2.966, 4.153, 15.393], [-0.229, 0.512, 15.361], [-4.983, 3.071, 16.315], [-2.119, 1.649, 16.383], [-7.684, 4.304, 16.446], [-4.915, 0.532, 16.924], [-1.093, 4.16, 17.404], [-8.722, 1.812, 17.411], [-2.962, 0.516, 18.35], [-6.855, 0.523, 18.385], [-6.283, 3.006, 18.399], [-3.537, 3.005, 18.365], [-8.722, 4.166, 19.284], [-1.102, 1.836, 19.27], [-4.904, 0.527, 19.816], [-2.153, 4.313, 20.319], [-7.671, 1.69, 20.342], [-4.9, 3.016, 20.446], [-0.248, 0.511, 21.24], [-6.81, 4.181, 21.354], [-3.01, 1.828, 21.347], [-0.249, 2.998, 21.864], [-5.759, 1.688, 22.409], [-4.058, 4.33, 22.399], [-7.618, 3.007, 23.317], [-2.194, 3.002, 23.302], [-1.622, 0.522, 23.293], [-8.194, 0.515, 23.316], [-4.064, 1.716, 24.277], [-5.748, 4.34, 24.28], [-0.248, 2.985, 24.757]]}, "structure_relaxed_in_r2scan": {"lattice_angstrom": [[0.0, 4.974, 0.0], [-9.318, 0.0, 0.0], [3.077, 0.053, 41.753]], "species": ["Mo", "Mo", "P", "P", "Mo", "Mo", "Mo", "Mo", "Mo", "P", "P", "Mo", "Mo", "P", "Al", "N", "N", "Al", "Al", "N", "N", "N", "Al", "Al", "N", "Al", "N", "N", "Al", "Al", "Al", "N", "N", "N", "N", "Al", "Al", "Al", "Al", "N", "Al", "N", "Al", "N", "Al", "N", "Al", "N", "Al", "N", "Al", "N", "Al", "N", "Al", "N", "Al", "N", "Al", "N", "Al", "N", "Al", "N", "Al", "N", "Al", "N", "Al", "N", "Al", "N", "Al", "N", "Al", "N", "Al", "N", "Al", "N", "Al", "N", "Al", "N", "Al", "N", "Al", "N", "Al", "N", "Al", "N", "Al", "N", "Al", "N", "Al", "N", "Al", "Al", "Al", "N", "N", "N", "N", "Al", "Al", "N", "Al", "N", "Al", "N", "Al", "Al", "N", "N", "N", "Al", "Al", "N", "N", "Al", "P", "Mo", "Mo", "P", "P", "Mo", "Mo", "Mo", "Mo", "Mo", "P", "P", "Mo", "Mo", "Mo", "Mo", "Mo", "P", "P", "Mo", "Mo", "Mo", "Mo", "Mo", "Mo", "Mo", "P", "P", "Mo", "Mo", "Mo", "Mo", "Mo", "P", "P", "Mo", "Mo", "Mo", "Mo", "Mo"], "cartesian_positions_angstrom": [[-6.111, 4.138, -16.454], [-0.573, 1.822, -16.423], [-3.421, 0.378, -16.36], [-8.003, 2.974, -15.423], [-5.291, 1.68, -15.377], [-1.369, 4.293, -15.406], [-7.977, 0.496, -14.838], [-2.528, 1.702, -14.54], [-4.223, 4.102, -14.394], [-0.607, 0.537, -13.437], [-6.043, 0.602, -13.381], [-6.476, 3.111, -13.451], [-0.256, 2.989, -13.408], [-2.69, 3.234, -12.797], [-3.109, 0.069, -11.207], [-6.221, 3.131, -11.226], [-9.316, 3.104, -11.144], [-0.038, 4.945, -11.169], [-6.216, 4.986, -11.146], [-3.063, 3.122, -11.07], [-7.788, 0.615, -10.336], [-4.65, 0.631, -10.32], [-7.762, 2.506, -10.371], [-4.699, 2.516, -10.354], [-1.574, 0.617, -10.286], [-1.491, 2.492, -10.257], [-4.658, 3.094, -8.538], [-7.759, 3.086, -8.533], [-7.772, 4.983, -8.533], [-4.652, 4.99, -8.519], [-1.56, 4.981, -8.497], [-1.545, 3.09, -8.476], [-6.213, 0.604, -7.636], [-9.315, 0.602, -7.621], [-3.112, 0.604, -7.612], [-6.213, 2.506, -7.637], [-3.112, 2.502, -7.622], [-9.301, 2.502, -7.616], [-6.212, 0.015, -5.837], [-6.211, 3.088, -5.833], [-3.108, 0.013, -5.824], [-3.109, 3.089, -5.824], [0.002, 0.013, -5.828], [0.004, 3.089, -5.82], [-7.765, 2.501, -4.931], [-7.765, 0.602, -4.931], [-4.659, 2.501, -4.931], [-4.659, 0.602, -4.931], [-1.553, 2.501, -4.931], [-1.553, 0.602, -4.931], [-4.659, 0.014, -3.138], [-4.659, 3.089, -3.138], [-1.553, 0.014, -3.138], [-1.553, 3.089, -3.138], [-7.765, 0.014, -3.138], [-7.765, 3.089, -3.138], [-6.212, 2.501, -2.242], [-6.212, 0.602, -2.242], [-3.106, 2.501, -2.242], [-3.106, 0.602, -2.242], [0.0, 2.501, -2.242], [0.0, 0.602, -2.242], [-3.106, 0.014, -0.448], [-3.106, 3.089, -0.448], [0.0, 0.014, -0.448], [0.0, 3.089, -0.448], [-6.212, 0.014, -0.448], [-6.212, 3.089, -0.448], [-4.659, 2.501, 0.448], [-4.659, 0.602, 0.448], [-1.553, 2.501, 0.448], [-1.553, 0.602, 0.448], [-7.765, 2.501, 0.448], [-7.765, 0.602, 0.448], [-1.553, 0.014, 2.242], [-1.553, 3.089, 2.242], [-7.765, 0.014, 2.242], [-7.765, 3.089, 2.242], [-4.659, 0.014, 2.242], [-4.659, 3.089, 2.242], [-3.106, 2.501, 3.138], [-3.106, 0.602, 3.138], [0.0, 2.501, 3.138], [0.0, 0.602, 3.138], [-6.212, 2.501, 3.138], [-6.212, 0.602, 3.138], [0.0, 0.014, 4.931], [0.0, 3.089, 4.931], [-6.212, 0.014, 4.931], [-6.212, 3.089, 4.931], [-3.106, 0.014, 4.931], [-3.106, 3.089, 4.931], [-1.552, 2.5, 5.829], [-1.55, 0.602, 5.818], [-7.762, 2.5, 5.839], [-7.763, 0.599, 5.832], [-4.661, 2.499, 5.826], [-4.662, 0.602, 5.823], [-1.539, 4.989, 7.614], [-4.663, 4.986, 7.622], [-7.76, 4.986, 7.635], [-4.663, 3.089, 7.611], [-1.55, 3.088, 7.62], [-7.754, 3.083, 7.639], [-3.098, 0.607, 8.474], [-3.116, 2.499, 8.504], [-0.001, 2.492, 8.52], [-9.311, 0.596, 8.523], [-6.19, 2.494, 8.537], [-6.209, 0.596, 8.538], [-3.048, 4.992, 10.258], [-3.129, 3.114, 10.288], [-6.237, 4.972, 10.348], [-0.001, 4.982, 10.351], [-0.003, 3.092, 10.322], [-6.176, 3.088, 10.345], [-4.625, 0.663, 11.078], [-1.576, 2.489, 11.138], [-7.755, 2.444, 11.132], [-1.546, 0.64, 11.136], [-7.774, 0.591, 11.211], [-4.63, 2.556, 11.319], [-4.258, 0.166, 12.731], [-1.833, 0.485, 13.383], [-8.054, 0.412, 13.399], [-7.629, 2.986, 13.372], [-2.209, 2.98, 13.401], [-5.788, 4.349, 14.357], [-4.112, 1.757, 14.461], [-0.254, 3.029, 14.804], [-6.914, 1.812, 15.327], [-2.978, 4.154, 15.395], [-0.25, 0.538, 15.383], [-5.024, 3.088, 16.305], [-2.153, 1.662, 16.367], [-7.686, 4.326, 16.423], [-4.932, 0.57, 16.917], [-1.105, 4.169, 17.411], [-8.747, 1.86, 17.429], [-2.986, 0.538, 18.352], [-6.878, 0.55, 18.38], [-6.292, 3.04, 18.413], [-3.571, 3.028, 18.349], [-8.743, 4.165, 19.31], [-1.117, 1.866, 19.297], [-4.927, 0.543, 19.816], [-2.182, 4.357, 20.331], [-7.687, 1.668, 20.359], [-4.908, 3.026, 20.447], [-0.274, 0.523, 21.267], [-6.826, 4.155, 21.366], [-3.014, 1.871, 21.364], [-0.27, 3.012, 21.893], [-5.767, 1.675, 22.412], [-4.082, 4.354, 22.406], [-7.638, 3.009, 23.343], [-2.214, 3.004, 23.343], [-1.636, 0.517, 23.316], [-8.222, 0.522, 23.341], [-4.082, 1.688, 24.293], [-5.766, 4.35, 24.299], [-0.258, 2.977, 24.794]]}}], "notes_on_the_results": {"known_limit": "This design's search didn't favour stoichiometric faces.", "notes": ["the chemical potentials given are in the middle of the range that the two crystals allow; the search could add or remove atoms at those, as if from a reservoir, and the interface energy includes what that gained; had the two crystals been their only source, with pure elements left over, the same cells would give about 2.5 J/m², or less if those elements reacted in turn"]}, "run_times": ["structure search with the learned potential PET-MAD (162 atoms): 700 s on 16 vCPUs (AMD EPYC).", "r²SCAN relaxation in our DFT code (162 atoms): 297 s on 16 vCPUs (AMD EPYC).", "r²SCAN single point in our DFT code (162 atoms): 884 s on 16 vCPUs (AMD EPYC)."]}